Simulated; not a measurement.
{"material": "amorphous Al₀.₇Si₀.₃N₁.₁ on 4H-SiC", "family": "amorphous insulators on GaN and silicon carbide", "design": {"channel": "4H-SiC", "host": "Al", "guest": "Si", "share": 0.3, "nitrogen": 1}, "what": "one cell of amorphous Al₀.₇Si₀.₃N₁.₁", "formula": "Al49N77Si21", "method": "Quenched from the melt with the learned potential PET-MAD, which also gave the vibrations, and relaxed with its cell in r²SCAN (our DFT code). The gap with vibrations is from one snapshot, so its difference from the gap at rest is noisy. A gap is at Γ. It passes over one filled level for every 20 anions, and up to as many empty ones that are spread over fewer than ten atoms. The number of empty levels that are passed over is 0 in r²SCAN, 0 in HSE06, and in dielectric-dependent PBE0 0 at rest and 1 in the snapshot. So those four gaps may not all end on the same level. With no empty level passed over in each, and the same filled ones, the gaps would be 2.76, 3.55, 4.16 and 3.81 eV. Our DFT code is version 0.2.0, and VASP is version 6.6.1, in our patched build r10. PET-MAD gives forces in two ways, as the gradient of its energy and by a quicker direct prediction, which needn't agree with it. This cell was quenched with the gradient, and the glasses in the method's own check against measurements with the direct forces. The optical permittivity is from r²SCAN in VASP.", "check_against_measurements": {"summary": "Barriers for holes were compared with 18 photoemission values from three groups, mostly of simple oxides on GaN. A change of insulator within one group's values was 0.63 eV off, against 1.03 eV for predicting no change, but among the metal oxides alone it was hardly better than predicting no change. Barriers for electrons failed the same check (1.6 eV off, no better than no change), and oxynitrides, the interface's own dipole and the other properties are unchecked.", "properties": {"barrier for holes": {"bar": "missed, with an error in a change of 0.63 eV, where 0.5 was allowed and predicting no change gives 1.03", "least_change_taken_as_resolved": "0.65 eV"}}, "failed": {"barrier for electrons": "an error in a change of 1.63 eV, against a bar of 0.50 and 1.60 for predicting no change"}}, "known_limit": "Against 12 measured cases on GaN and SiC, ten of this method's conduction edges were within about 0.8 eV, as often high as low. MgO's was about 3 eV too low, and that of an oxide of Al and Ti 1.5 eV too high. So a change in the barrier for electrons between insulators was no better than predicting none.", "caveats": ["By our own rule, a cell is partly crystallised if its cations' strongest Bragg peak is over half a perfect crystal's. Glassy ones have 0.15 to 0.4 of it, and some lie between.", "The hybrid's gaps of these glasses can miss those of real films by about 2 eV either way. Silica's is 9.9 eV against a measured 8.9 (Afanas'ev and Stesmans, 2000), and MgO's barriers on GaN are 2.3 eV for holes and 0.1 for electrons, against a measured 1.2 and 2.8 (Supardan and colleagues, 2019)."], "quench_ps": 13.8, "partly_crystallised": false, "density_g_cm3": 2.957, "optical_permittivity_zz": 4.275, "gap_ev": {"r2scan": 2.76, "hse06": 3.554, "dielectric_dependent_pbe0": 4.163, "dielectric_dependent_pbe0_with_vibrations": null}, "cations": {"Al": {"anions_around": 4.0, "median_bond_angstrom": 1.891}, "Si": {"anions_around": 3.857, "median_bond_angstrom": 1.731}}, "largest_force_left_ev_angstrom": 0.038, "structure_from_learned_potential": {"lattice_angstrom": [[11.907, 0.0, 0.0], [0.0, 11.907, 0.0], [0.0, 0.0, 11.907]], "sites_fractional": [["N", 0.7984, 0.4706, 0.618], ["N", 0.5738, 0.5452, 0.8111], ["Al", 0.334, 0.2659, 0.743], ["N", 0.8262, 0.8173, 0.615], ["N", 0.1176, 0.1777, 0.1721], ["N", 0.4361, 0.8041, 0.8017], ["Al", 0.6415, 0.8726, 0.9944], ["Al", 0.5024, 0.0887, 0.8951], ["Al", 0.4659, 0.7701, 0.1524], ["Al", 0.3519, 0.167, 0.2894], ["Al", 0.9813, 0.1228, 0.2307], ["N", 0.8203, 0.0503, 0.7236], ["N", 0.1488, 0.4052, 0.0355], ["N", 0.3684, 0.4036, 0.417], ["Si", 0.2486, 0.1026, 0.9021], ["Al", 0.742, 0.501, 0.4649], ["N", 0.8134, 0.8472, 0.3491], ["N", 0.9913, 0.875, 0.1039], ["Si", 0.2135, 0.0735, 0.1109], ["Si", 0.8408, 0.2913, 0.3762], ["N", 0.4368, 0.4106, 0.9982], ["N", 0.9341, 0.4864, 0.0863], ["N", 0.4707, 0.6215, 0.41], ["Al", 0.9203, 0.15, 0.597], ["Al", 0.5796, 0.5727, 0.1648], ["N", 0.3705, 0.7885, 0.5354], ["N", 0.0509, 0.8573, 0.8143], ["N", 0.3654, 0.0162, 0.8683], ["N", 0.4937, 0.8899, 0.0523], ["Al", 0.1335, 0.075, 0.4215], ["Al", 0.2181, 0.4548, 0.9039], ["N", 0.3267, 0.2128, 0.5974], ["Al", 0.5028, 0.029, 0.1351], ["N", 0.8268, 0.439, 0.8816], ["N", 0.8115, 0.4314, 0.3361], ["N", 0.6272, 0.9888, 0.8608], ["Si", 0.2963, 0.9322, 0.2658], ["N", 0.5515, 0.454, 0.2565], ["N", 0.0484, 0.6687, 0.9529], ["Si", 0.5854, 0.6973, 0.3768], ["N", 0.0813, 0.4512, 0.2978], ["Al", 0.1317, 0.2547, 0.039], ["Si", 0.0649, 0.8969, 0.2286], ["N", 0.9795, 0.6502, 0.4552], ["Si", 0.3797, 0.5341, 0.0535], ["Si", 0.0176, 0.7227, 0.8277], ["N", 0.1463, 0.6408, 0.14], ["N", 0.0404, 0.4486, 0.5777], ["Si", 0.8639, 0.9374, 0.0786], ["N", 0.2148, 0.6396, 0.4299], ["N", 0.2385, 0.9699, 0.6635], ["Al", 0.4579, 0.1179, 0.5531], ["Al", 0.9264, 0.489, 0.2415], ["Si", 0.0707, 0.5244, 0.7024], ["N", 0.8475, 0.0368, 0.5109], ["Al", 0.9971, 0.4224, 0.9603], ["N", 0.0198, 0.0044, 0.3231], ["N", 0.476, 0.2279, 0.8058], ["Al", 0.4752, 0.4266, 0.8541], ["Al", 0.9509, 0.7243, 0.5971], ["N", 0.9569, 0.242, 0.3188], ["N", 0.0684, 0.8239, 0.5545], ["N", 0.762, 0.1803, 0.9126], ["N", 0.4805, 0.6381, 0.0616], ["N", 0.5277, 0.1559, 0.034], ["Si", 0.5828, 0.2354, 0.7173], ["N", 0.2011, 0.1903, 0.7892], ["Al", 0.9037, 0.9506, 0.4051], ["Al", 0.8224, 0.2943, 0.8248], ["N", 0.7091, 0.2328, 0.3316], ["Al", 0.8945, 0.1411, 0.9962], ["Al", 0.7054, 0.7712, 0.5346], ["Si", 0.0989, 0.7423, 0.4424], ["Al", 0.371, 0.932, 0.7339], ["Si", 0.3528, 0.6584, 0.4869], ["N", 0.8567, 0.0807, 0.1465], ["N", 0.6989, 0.582, 0.0645], ["Al", 0.4088, 0.2688, 0.0614], ["N", 0.7495, 0.8553, 0.1091], ["N", 0.3876, 0.289, 0.2093], ["Si", 0.8247, 0.957, 0.6218], ["Al", 0.6772, 0.8789, 0.2787], ["Al", 0.7889, 0.46, 0.0321], ["N", 0.7162, 0.648, 0.4353], ["Al", 0.6612, 0.2317, 0.0182], ["Al", 0.8629, 0.7033, 0.3592], ["Al", 0.5854, 0.25, 0.4306], ["N", 0.3344, 0.4166, 0.7792], ["Si", 0.1902, 0.681, 0.0032], ["N", 0.9967, 0.2518, 0.9484], ["Al", 0.1032, 0.2911, 0.3004], ["N", 0.8849, 0.6473, 0.2194], ["Al", 0.992, 0.6421, 0.0999], ["Si", 0.7657, 0.0421, 0.8548], ["Al", 0.3763, 0.8603, 0.9417], ["Al", 0.727, 0.113, 0.2348], ["Al", 0.1745, 0.4884, 0.1671], ["N", 0.6166, 0.0137, 0.2367], ["N", 0.2161, 0.2184, 0.3836], ["N", 0.3288, 0.5132, 0.192], ["Al", 0.594, 0.8446, 0.7879], ["N", 0.6842, 0.3259, 0.7435], ["Al", 0.1981, 0.1205, 0.6458], ["N", 0.5914, 0.8344, 0.4331], ["N", 0.1052, 0.7893, 0.3113], ["N", 0.2611, 0.9839, 0.3984], ["N", 0.9775, 0.6376, 0.7233], ["N", 0.1844, 0.9504, 0.1796], ["N", 0.2354, 0.8119, 0.9799], ["Si", 0.3277, 0.2721, 0.4612], ["Al", 0.061, 0.2751, 0.8045], ["Al", 0.4969, 0.6672, 0.7206], ["N", 0.5941, 0.192, 0.5862], ["Al", 0.0999, 0.8943, 0.9705], ["Al", 0.1017, 0.9053, 0.6772], ["Si", 0.3074, 0.5212, 0.6867], ["N", 0.6605, 0.7608, 0.8932], ["Al", 0.7263, 0.4836, 0.7681], ["Si", 0.4086, 0.4156, 0.2677], ["N", 0.1468, 0.04, 0.9783], ["N", 0.6172, 0.3999, 0.4869], ["N", 0.8479, 0.2809, 0.5207], ["Al", 0.2281, 0.7008, 0.262], ["N", 0.3508, 0.7991, 0.2505], ["Al", 0.0872, 0.5246, 0.4428], ["N", 0.084, 0.4332, 0.819], ["N", 0.6088, 0.723, 0.2354], ["N", 0.9352, 0.275, 0.7117], ["N", 0.4142, 0.5706, 0.6087], ["N", 0.1928, 0.5892, 0.6772], ["N", 0.5886, 0.7726, 0.6435], ["Al", 0.7116, 0.3321, 0.5901], ["N", 0.7228, 0.3358, 0.1028], ["N", 0.2807, 0.1923, 0.011], ["Al", 0.2989, 0.9212, 0.5276], ["N", 0.0702, 0.1041, 0.5665], ["Si", 0.9182, 0.3806, 0.6068], ["Si", 0.5025, 0.8467, 0.5471], ["N", 0.2833, 0.5818, 0.9561], ["N", 0.3578, 0.0489, 0.1921], ["N", 0.8633, 0.9912, 0.9464], ["N", 0.4545, 0.9736, 0.5994], ["N", 0.4453, 0.1842, 0.4143], ["Al", 0.7578, 0.703, 0.1454], ["Al", 0.6043, 0.6333, 0.948], ["Al", 0.6816, 0.3712, 0.2448], ["Al", 0.4864, 0.4834, 0.4788]]}, "structure_after_r2scan": {"lattice_angstrom": [[11.676, 0.158, 0.141], [0.158, 12.038, 0.011], [0.141, 0.011, 11.951]], "sites_fractional": [["N", 0.7927, 0.4717, 0.6201], ["N", 0.5745, 0.556, 0.8094], ["Al", 0.334, 0.261, 0.7416], ["N", 0.8245, 0.8239, 0.6152], ["N", 0.1193, 0.1792, 0.1726], ["N", 0.4394, 0.8047, 0.7999], ["Al", 0.6465, 0.8722, 0.9919], ["Al", 0.5034, 0.0809, 0.8937], ["Al", 0.4649, 0.7705, 0.1508], ["Al", 0.3581, 0.1682, 0.2878], ["Al", 0.9805, 0.1255, 0.2294], ["N", 0.8303, 0.0525, 0.7243], ["N", 0.1514, 0.4048, 0.0346], ["N", 0.3676, 0.4019, 0.4146], ["Si", 0.2483, 0.1006, 0.9029], ["Al", 0.7389, 0.5032, 0.4653], ["N", 0.8071, 0.8464, 0.3616], ["N", 0.993, 0.8765, 0.1058], ["Si", 0.2155, 0.0727, 0.1127], ["Si", 0.8396, 0.2922, 0.3792], ["N", 0.448, 0.4062, 0.9931], ["N", 0.9328, 0.4832, 0.0879], ["N", 0.4689, 0.6243, 0.4074], ["Al", 0.9169, 0.152, 0.5987], ["Al", 0.5797, 0.575, 0.1663], ["N", 0.3669, 0.7909, 0.5391], ["N", 0.0511, 0.8488, 0.8224], ["N", 0.365, 0.0098, 0.8707], ["N", 0.4948, 0.8889, 0.0519], ["Al", 0.1306, 0.0809, 0.4194], ["Al", 0.2186, 0.4541, 0.9015], ["N", 0.3227, 0.2132, 0.5954], ["Al", 0.5039, 0.0275, 0.1328], ["N", 0.8215, 0.4383, 0.8821], ["N", 0.8101, 0.4309, 0.337], ["N", 0.6332, 0.9842, 0.8586], ["Si", 0.2955, 0.9334, 0.2686], ["N", 0.5528, 0.4565, 0.2572], ["N", 0.0508, 0.6591, 0.9545], ["Si", 0.5845, 0.6985, 0.3749], ["N", 0.0815, 0.451, 0.2981], ["Al", 0.1331, 0.2563, 0.0404], ["Si", 0.0632, 0.8986, 0.2301], ["N", 0.9783, 0.6525, 0.4597], ["Si", 0.3851, 0.5294, 0.0507], ["Si", 0.0176, 0.7162, 0.833], ["N", 0.1479, 0.6398, 0.1416], ["N", 0.0387, 0.4488, 0.5784], ["Si", 0.8645, 0.9396, 0.0795], ["N", 0.215, 0.6414, 0.4286], ["N", 0.2342, 0.9704, 0.6684], ["Al", 0.4595, 0.1191, 0.5533], ["Al", 0.9256, 0.4875, 0.2425], ["Si", 0.0681, 0.5209, 0.7038], ["N", 0.8405, 0.0423, 0.5112], ["Al", 0.9978, 0.4199, 0.9617], ["N", 0.0144, 0.007, 0.3222], ["N", 0.4713, 0.2038, 0.7988], ["Al", 0.4824, 0.4367, 0.8494], ["Al", 0.949, 0.7249, 0.6029], ["N", 0.9582, 0.2428, 0.3196], ["N", 0.0724, 0.8177, 0.563], ["N", 0.7616, 0.1803, 0.9096], ["N", 0.479, 0.6376, 0.0621], ["N", 0.53, 0.1507, 0.0307], ["Si", 0.5824, 0.2292, 0.7184], ["N", 0.1994, 0.1873, 0.79], ["Al", 0.8954, 0.956, 0.4034], ["Al", 0.8157, 0.297, 0.8251], ["N", 0.7095, 0.235, 0.3316], ["Al", 0.8955, 0.1418, 0.9954], ["Al", 0.7115, 0.7833, 0.5195], ["Si", 0.0973, 0.7428, 0.4453], ["Al", 0.3723, 0.9327, 0.7345], ["Si", 0.3514, 0.6634, 0.4882], ["N", 0.8558, 0.0832, 0.145], ["N", 0.7013, 0.5842, 0.0645], ["Al", 0.4105, 0.2663, 0.0567], ["N", 0.7505, 0.8564, 0.1108], ["N", 0.3969, 0.2866, 0.2057], ["Si", 0.8259, 0.9614, 0.6218], ["Al", 0.6736, 0.8807, 0.2792], ["Al", 0.7865, 0.4579, 0.0332], ["N", 0.7166, 0.6495, 0.4332], ["Al", 0.6579, 0.2341, 0.0155], ["Al", 0.8643, 0.7029, 0.3597], ["Al", 0.5864, 0.2539, 0.4336], ["N", 0.3429, 0.4127, 0.7749], ["Si", 0.1934, 0.6772, 0.0038], ["N", 0.9976, 0.2528, 0.9518], ["Al", 0.1045, 0.2911, 0.2988], ["N", 0.8851, 0.6472, 0.2201], ["Al", 0.9926, 0.6345, 0.0999], ["Si", 0.7705, 0.0421, 0.8544], ["Al", 0.3774, 0.8594, 0.9411], ["Al", 0.7224, 0.1181, 0.2317], ["Al", 0.176, 0.4874, 0.1661], ["N", 0.6157, 0.0169, 0.2373], ["N", 0.2194, 0.2189, 0.3789], ["N", 0.331, 0.5071, 0.1874], ["Al", 0.6023, 0.8406, 0.785], ["N", 0.6688, 0.3317, 0.7485], ["Al", 0.1924, 0.1207, 0.6458], ["N", 0.5845, 0.8352, 0.4268], ["N", 0.0994, 0.7917, 0.3147], ["N", 0.2585, 0.9842, 0.4004], ["N", 0.9731, 0.6363, 0.7286], ["N", 0.1843, 0.9514, 0.1816], ["N", 0.2372, 0.8063, 0.9821], ["Si", 0.327, 0.2712, 0.4597], ["Al", 0.0586, 0.2743, 0.8058], ["Al", 0.4974, 0.6725, 0.7155], ["N", 0.5965, 0.1958, 0.5852], ["Al", 0.1014, 0.8933, 0.9753], ["Al", 0.1075, 0.8902, 0.6869], ["Si", 0.3114, 0.5177, 0.6843], ["N", 0.6684, 0.7599, 0.8939], ["Al", 0.7248, 0.4893, 0.7687], ["Si", 0.4111, 0.412, 0.2644], ["N", 0.1482, 0.0373, 0.982], ["N", 0.6145, 0.403, 0.4878], ["N", 0.8447, 0.2837, 0.5232], ["Al", 0.226, 0.7032, 0.2631], ["N", 0.3492, 0.7995, 0.252], ["Al", 0.0861, 0.5254, 0.4428], ["N", 0.0841, 0.4302, 0.8189], ["N", 0.6091, 0.7227, 0.2332], ["N", 0.9317, 0.2769, 0.7134], ["N", 0.4161, 0.5745, 0.6067], ["N", 0.192, 0.5838, 0.6789], ["N", 0.5931, 0.7751, 0.6377], ["Al", 0.7039, 0.3386, 0.5942], ["N", 0.7228, 0.3317, 0.1021], ["N", 0.2819, 0.1902, 0.0088], ["Al", 0.296, 0.925, 0.5299], ["N", 0.0685, 0.1151, 0.5608], ["Si", 0.9156, 0.3801, 0.6079], ["Si", 0.5011, 0.8472, 0.5466], ["N", 0.288, 0.5763, 0.9529], ["N", 0.3566, 0.0495, 0.1929], ["N", 0.8669, 0.9924, 0.9476], ["N", 0.4523, 0.975, 0.5967], ["N", 0.449, 0.1846, 0.4139], ["Al", 0.7574, 0.7034, 0.1451], ["Al", 0.6067, 0.6367, 0.9481], ["Al", 0.6835, 0.3708, 0.2448], ["Al", 0.4832, 0.4854, 0.4713]]}, "notes_on_the_results": {"why_null": "Values of dielectric_dependent_pbe0_with_vibrations that aren't known to be sound are left out."}, "run_times": ["r²SCAN and HSE06 on the channel's crystal in our DFT code (8 atoms): 8 s on 16 vCPUs (Intel Xeon).", "melt and quench of the insulator on the channel with PET-MAD, 10 runs (302 atoms): 740 to 1,794 s each on 16 vCPUs (AMD EPYC, Intel Xeon).", "r²SCAN relaxation of the stack in our DFT code, 10 runs (398 atoms): 158 to 605 s each on 16 vCPUs (AMD EPYC, Intel Xeon).", "melt, quench and vibrations of the glass with PET-MAD, on its energy's gradient, 6 runs (147 atoms): 5,078 to 6,105 s each on 4 vCPUs (AMD EPYC).", "r²SCAN relaxation of the glass in our DFT code, 6 runs (147 atoms): 90 to 313 s each on 16 vCPUs (AMD EPYC, Intel Xeon).", "levels of the glass in our DFT code, once with HSE06 and twice with dielectric-dependent PBE0, 6 runs (147 atoms): 158 to 411 s each on 16 vCPUs (AMD EPYC, Intel Xeon)."]}